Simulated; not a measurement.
{"formula": "Y5In3Al", "space_group": "P6_3/mcm", "property": "plasma frequency and Fermi velocity", "method": {"name": "r²SCAN", "program": "The DFT code and BoltzTraP2 26.3.1", "known_error": "In our tests on 28 metals, its plasma frequencies missed the measured ones by 13% in the median and were mostly too high, most of all in the magnets Fe and FeSn, at 1.7 and 2.6 times the measured."}, "notes": ["BoltzTraP2 interpolated the bands from 264 irreducible k-points. The sums over the Fermi surface are at 300 K, without spin–orbit coupling. The plasma frequency is Drude's, unscreened. All electrons are taken to have one mean free path λ, which isn't calculated. Correlations that make electrons heavier are left out.", "These are the figures of the magnetic order that is given, and can change much with that order."], "caution": "The crystal's structure or ground state is in some doubt; see the notes after the results.", "values": {"plasma_frequency_eV": 1.9, "rms_fermi_velocity_1e5_m_per_s": 2.49, "resistivity_times_mean_free_path_1e-16_ohm_m2": 37.9, "lowest_plasma_frequency_eV": 1.52, "highest_plasma_frequency_eV": 2.49, "resistivity_times_mean_free_path_along_best_axis_1e-16_ohm_m2": 23.1, "resistivity_times_mean_free_path_along_worst_axis_1e-16_ohm_m2": 55.7, "spin_polarisation_of_current_percent": 4}, "structure": {"cell": {"a": 9.225, "c": 6.638}, "sites": [["Y", "4d", "1/3", "2/3", 0], ["Y", "6g", 0.2753, 0, 0.25], ["In", "6g", 0.6219, 0, 0.25], ["Al", "2b", 0, 0, 0]], "relaxed_in": "r²SCAN", "starting_structure": "a calculated one from the Alexandria database"}, "ground_state": {"method": "r²SCAN", "program": "dft", "energy_above_hull_meV_per_atom": 46, "magnetic_order": "ferromagnetic"}, "notes_on_the_results": {"notes": ["The plasma frequency is 1.52 eV in the ab plane and 2.49 along c, with a root mean square of 1.90.", "The resistivity times λ is 55.7 × 10⁻¹⁶ Ω m² in the ab plane and 23.1 along c, with a harmonic mean of 37.9.", "The mean plasma frequency is 1.37 eV for the majority spin and 1.32 eV for the minority spin, which add in squares. In these sums the two spins have 0.37 and 0.23 states per eV and atom, with root-mean-square velocities of 2.29 and 2.78 × 10⁵ m/s. With one relaxation time, the current's spin polarisation is 4%, in favour of the majority spin.", "The remaining notes are on the crystal's structure and ground state.", "DFT often gives a metal weak moments that the real one lacks, so this one's may not be real."]}, "run_times": {"this_property": ["r²SCAN single point with band energies, 7 runs (18 atoms, 288 k-points, spin-polarised): from 36 s (bands at 20 k-points) to 1.7 min (bands at 320 k-points) on 16 vCPUs (AMD EPYC), summing to 8.7 min.", "BoltzTraP2, band interpolation and Boltzmann transport, 4 runs (18 atoms): from 4 s (21 bands, 20 irreducible k-points) to 7 s (22 bands, 264 irreducible k-points) on 4 vCPUs (Intel Xeon), summing to 19 s.", "Together these used 2.3 vCPU-hours."]}}